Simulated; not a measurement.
{"formula": "CuZnCoF6", "space_group": "C2/c", "property": "altermagnetism and spin splitting", "method": {"name": "r²SCAN+U (U = 2.3 eV on Co)", "program": "dft", "known_error": "Its classing of a given order agreed with a second analysis for all 137 antiferromagnets in our tests, so it is as sure as the calculated order and structure."}, "notes": ["These values belong to the calculated collinear order, which may well not be the real one, and another order would have others.", "The remaining notes are on the crystal's structure and ground state.", "r²SCAN+U can choose the wrong magnetic order, or give one to a crystal that really has none."], "caution": "The crystal's structure or ground state is in some doubt; see the notes after the results.", "values": {"is_altermagnet": false, "largest_spin_moment_within_a_sphere_μB": 2.61, "best_other_order_less_best_altermagnet_meV_per_magnetic_atom": -65}, "structure": {"cell": {"a": 5.088, "b": 9.118, "c": 8.843, "beta": 91.4}, "sites": [["Cu", "4a", 0, 0, 0], ["Zn", "4e", 0, 0.3217, 0.25], ["Co", "4e", 0, 0.653, 0.25], ["F", "8f", 0.1622, 0.1492, 0.3767], ["F", "8f", 0.1791, 0.4908, 0.3724], ["F", "8f", 0.1809, 0.1849, 0.8648]], "relaxed_in": "r²SCAN+U (U = 2.3 eV on Co)", "starting_structure": "a calculated one from the Alexandria database"}, "ground_state": {"method": "r²SCAN+U", "program": "dft", "energy_above_hull_meV_per_atom": 49, "magnetic_order": "antiferromagnetic", "kind_of_order_is_decided_in_this_method": false}, "notes_on_the_results": {"notes": ["In the calculated order, spins are opposed in all of the Co–Cu pairs at 3.61 Å and in all at 3.69 Å. The real crystal's pattern can be another.", "It isn't an altermagnet, since a translation takes one spin's atoms to the other's, which makes the two spins' bands the same at every k-point. Of the orders that were searched, the best altermagnet lies 65 meV per Cu or Co atom higher. That compares the best order of each sort on the structure and k-points of the search's rougher runs, and so leaves out what each gains by relaxing.", "The remaining notes are on the crystal's structure and ground state.", "The crystal's relaxation began in space group P-31c with 18 atoms in the primitive cell, and didn't keep that symmetry.", "The magnetic order is undecided, since the lowest states are too close to rank with confidence.", "The crystal has moments on Cu, which has no U, and in our tests on such compounds the gap in r²SCAN+U was typically a third of HSE06's."]}}